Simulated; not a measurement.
{"formula": "FePCl8", "space_group": "Pbcm", "property": "magnetic ground state among collinear orders", "method": {"name": "r²SCAN+U+rVV10 (U = 2.5 eV on Fe)", "program": "dft", "known_error": "On oxides and halides with a U in our tests, it told rightly whether a magnet has a net moment or is an antiferromagnet in 158 of 184, missed measured ordered moments by 0.3 μB on average, and gave an order to 10 of 11 that really have none. Its competing phases and elements may have used any of our builds. Put on one zero, their energies agreed within 0.13 meV per atom in nine of ten, but about one magnetic run in fifty ended in another state."}, "notes": ["The moments are spins alone, and a site's is that within a sphere whose radius is about 0.4 of its atom's shortest bond.", "A label such as Cl1 counts that element's sites, in the structure's order.", "In our tests on five chlorides and bromides, the gap in r²SCAN with a U was up to 1.5 eV too narrow."], "caution": "Some of these results are doubtful; see the notes after them.", "values": {"magnetic_order": "antiferromagnetic", "kind_of_order_is_decided_in_this_method": true, "net_moment_μB_per_formula_unit": 0.0, "site_moments_μB": {"Fe": [3.89, -3.89], "Cl1": [0.13, -0.13], "Cl2": [0.16, -0.16], "Cl3": [0.14, -0.14]}, "list_of_orders": [{"order": "the ground state's order (spins opposed in none of the Fe–Fe pairs at 5.98 Å, all at 7.41 Å and all at 7.47 Å)", "energy_meV_per_magnetic_atom": -2.2}, {"order": "spins opposed in none of the Fe–Fe pairs at 5.98 Å, half at 7.41 Å and all at 7.47 Å", "energy_meV_per_magnetic_atom": -2.1}, {"order": "spins opposed in none of the Fe–Fe pairs at 5.98 Å, none at 7.41 Å and all at 7.47 Å", "energy_meV_per_magnetic_atom": -2.0}, {"order": "spins opposed in none of the Fe–Fe pairs at 5.98 Å, all at 7.41 Å and half at 7.47 Å", "energy_meV_per_magnetic_atom": -1.2}, {"order": "spins opposed in all of the Fe–Fe pairs at 5.98 Å, none at 7.41 Å and all at 7.47 Å", "energy_meV_per_magnetic_atom": -1.0}, {"order": "parallel spins", "energy_meV_per_magnetic_atom": 0}]}, "structure": {"cell": {"a": 5.981, "b": 13.582, "c": 13.644}, "sites": [["Fe", "4d", 0.2479, 0.0247, 0.25], ["P", "4c", 0.5453, 0.25, 0], ["Cl", "4d", 0.183, 0.1862, 0.25], ["Cl", "4d", 0.3885, 0.501, 0.25], ["Cl", "8e", 0.114, 0.5405, 0.6142], ["Cl", "8e", 0.2631, 0.7018, 0.1053], ["Cl", "8e", 0.3537, 0.144, 0.5467]], "relaxed_in": "r²SCAN+U+rVV10 (U = 2.5 eV on Fe)", "starting_structure": "a calculated one from the Materials Project"}, "ground_state": {"method": "r²SCAN+U+rVV10", "program": "dft", "energy_above_hull_meV_per_atom": 0}, "notes_on_the_results": {"notes": ["By their coarse meshes of k-points, the list's energies can be several meV off.", "Spins are parallel out to 5.98 Å, and opposed in all of the Fe–Fe pairs at 7.41 Å and in all at 7.43 Å. The spins form alternating (011) layers, 4.8 Å apart.", "This is the lowest state found from 19 collinear starts. The list's distances and energies, per Fe, are from rougher runs with fewer k-points, on the structure relaxed from parallel spins. With the full k-points, and relaxed only where that promised a gain, this state lies 2.2 meV per Fe below parallel spins. Relaxing this order promised next to no gain, so its structure is the one to which the parallel start relaxed. The list leaves out further states, from −1.1 up."]}}